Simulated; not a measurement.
{"property": "XPS core-level shifts at a defect", "host": "monoclinic HfO₂", "formula": "HfO2", "space_group": "P2_1/c", "defect": "Cu on a site of Hf", "symbol": "Cu_Hf(-3)", "charge": -3, "series": ["Core-level shifts of the host's atoms around a guest on a site of Hf in monoclinic HfO₂"], "method": "Every value is calculated by DFT, and not measured, in the plane-wave PAW program VASP 6.6.1. The cell has 144 sites, on a lattice from r²SCAN in our DFT code, with one mean-value k-point, a cutoff of 410 eV, a finer grid for the density than usual and the PAW files Cu, Hf_sv_GW and O. The start is the lowest state of this charge in an earlier search of many sites, shapes and spins, in r²SCAN and HSE06. Its relaxation is in the meta-GGA r²SCAN, as a closed shell. That state's bonds, charges and core levels are used to choose at most three atoms, within 5.5 Å of the defect. On that structure, r²SCAN, the screened hybrid HSE06 and the GGA PBEsol give each one's binding energy as the difference of two total energies (ΔSCF), without and with a whole core hole. Its electron leaves the cell, the valence electrons relax, and the atoms and the other core electrons are held. The hole has no spin, and there is no spin–orbit coupling. Such an energy holds a constant of the PAW file, so only its shift is given, from a reference in the same supercell. Our own code aligns each cell with the perfect one by its far atoms' core levels, and takes out the potential of a charged defect's images, as Kumagai and Oba's point charges (Phys. Rev. B 89, 195205) in the crystal's calculated static permittivity. Bader charges are from critic2, with the smooth valence density summed in the whole density's basins, so they can differ from all-electron ones. The warm-ups start from neutral atoms' density, which in a charged cell draws a harmless warning from VASP's mixer (BRMIX).", "definitions": "A positive shift is to a higher binding energy. It's that between two peaks of one sample, with one Fermi level, in the limit of few defects. A defect that moves the Fermi level also moves all the peaks together, which isn't counted. A charged defect's own potential is counted, with no screening by free carriers or by a nearby defect of the other sign. The initial-state part is from the Kohn–Sham core level in the ground state, and the screening part is the rest, which is negative where the electrons screen the hole better than at the reference. The final state is the one that an SCF with a closed shell reached, and there are no satellites, widths or intensities. Few atoms lie beside a dilute defect, so a shift doesn't show that its peak could be seen. A small v is a vacancy.", "lab_check": "This method missed its lab check, whose mark was a mean miss of 25%. On 36 shifts of a host's atom with one or two known bonds changed, r²SCAN's mean miss was 0.63 eV, or 56% of the measured shifts' mean size (59% in HSE06 and 52% in PBEsol). Of the 34 that were measured at 0.3 eV or more, it gave 33 the right sign and 1 almost no shift, but it gave the smaller shift of Si–H in silicon the wrong sign. All are lines of O, C, Si, Ge or As, so no metal's line was checked, and none was measured at a lone defect in a bulk crystal. They are of the same bond at a surface, at an interface or in a film, where its strain, screening and charge differ. Our shift was too large in 13 of the 14 where our defect was charged (mostly O–H), and too small in 15 of the 22 where it was neutral. On 6 shifts between two forms of a guest, mostly in heavily doped or implanted samples, r²SCAN's mean miss was 2.55 eV (89%), with every sign right. Most of that miss is from two shifts in SiO₂ between forms of opposite charge, which it made about 2.5 times too large.", "known_error": "In our tests in r²SCAN, a cell about twice as large moved 35 shifts at 16 charged defects by a mean 0.02 eV (1.5% of their mean size) and at most 0.08, and 12 shifts at 6 neutral ones by a mean 0.04 eV (6%) and at most 0.15, at a deep defect in silicon. A cutoff of 600 eV with harder PAW files for the light elements moved 20 shifts by a mean 0.01 eV (0.7%). Like atoms' core levels in the perfect cells differ by up to 0.04 eV, and mostly by under 0.01, so a shift of under 0.1 eV means little. Searching 47 defects again, with three times the random moves, found a state that was over 0.1 eV lower at 5 of their 154 stable charges (3%), all in oxides.", "notes": ["Cu's own line isn't given, as this defect is the reference for Cu's other forms in this crystal.", "In our tests on a few gas molecules, this PAW file for Hf, with its frozen core, made Hf 4f shifts from the HfO₂ molecule's line about 0.3 eV (19%) larger than all-electron ΔSCF's in PySCF."], "lines": [{"line": "O 1s", "atom": "O3", "which": "the O whose bonds the defect changes most, or one of several such, which is on or near a site of its own, 2.0 Å from the nearest part of the defect", "neighbours_in_r²SCAN": "2 Hf at 1.95 to 2.02 Å and 1 Cu at 1.97 Å", "Bader_charge_in_r²SCAN_e": -1.25, "against": "the line of O on the same kind of site in the perfect crystal", "shift_eV": {"r²SCAN": -1.01, "HSE06": -1.12, "PBEsol": -0.93}, "shift_from_the_mean_line_of_all_its_sites_eV": {"r²SCAN": -1.25, "HSE06": -1.38, "PBEsol": -1.17}, "agreement_between_methods": "The three methods agree on the sign. They span 0.19 eV, or 19% of their mean size.", "parts_in_r²SCAN_eV": {"initial_state": -0.91, "screening": -0.1}, "alignment_and_images_included_in_r²SCAN_eV": -0.63, "reference_sites_in_r²SCAN": [{"share": 0.5, "neighbours": "4 Hf at 2.14 to 2.25 Å", "Bader_charge_e": -1.36, "shift_from_the_mean_eV": 0.24}, {"is_this_atom's": true, "share": 0.5, "neighbours": "3 Hf at 2.04 to 2.14 Å", "Bader_charge_e": -1.3, "shift_from_the_mean_eV": -0.24}]}, {"line": "O 1s", "atom": "O9", "which": "of the O at and around the defect, the one with the largest initial-state shift, which is on or near a site of its own, 3.1 Å from the nearest part of the defect", "neighbours_in_r²SCAN": "3 Hf at 2.04 to 2.15 Å", "Bader_charge_in_r²SCAN_e": -1.31, "against": "the line of O on the same kind of site in the perfect crystal", "shift_eV": {"r²SCAN": -1.37, "HSE06": -1.44, "PBEsol": -1.33}, "shift_from_the_mean_line_of_all_its_sites_eV": {"r²SCAN": -1.13, "HSE06": -1.18, "PBEsol": -1.1}, "agreement_between_methods": "The three methods agree on the sign. They span 0.11 eV, or 8% of their mean size.", "parts_in_r²SCAN_eV": {"initial_state": -1.32, "screening": -0.05}, "alignment_and_images_included_in_r²SCAN_eV": -0.62, "reference_sites_in_r²SCAN": [{"is_this_atom's": true, "share": 0.5, "neighbours": "4 Hf at 2.14 to 2.25 Å", "Bader_charge_e": -1.36, "shift_from_the_mean_eV": 0.24}, {"share": 0.5, "neighbours": "3 Hf at 2.04 to 2.14 Å", "Bader_charge_e": -1.3, "shift_from_the_mean_eV": -0.24}]}, {"line": "Hf 4f", "atom": "Hf13", "which": "of the Hf at and around the defect, the one with the largest initial-state shift, which is on or near a site of its own, 3.4 Å from the nearest part of the defect", "neighbours_in_r²SCAN": "7 O at 1.95 to 2.32 Å", "Bader_charge_in_r²SCAN_e": 2.63, "against": "the line of Hf in the perfect crystal", "shift_eV": {"r²SCAN": -1.02, "HSE06": -0.99, "PBEsol": -0.98}, "agreement_between_methods": "The three methods agree on the sign. They span 0.04 eV, or 4% of their mean size.", "parts_in_r²SCAN_eV": {"initial_state": -0.9, "screening": -0.12}, "alignment_and_images_included_in_r²SCAN_eV": -0.61, "reference_sites_in_r²SCAN": [{"neighbours": "7 O at 2.04 to 2.25 Å", "Bader_charge_e": 2.66}]}], "structure_in_r²SCAN": {"shape": "One Cu lies 0.73 Å from a 7-fold site of Hf, with 4 O at 1.96 to 2.48 Å.", "largest_force_eV_per_Å": 0.03, "triplet_above_the_closed_shell_at_this_structure_and_k_point_eV": 2.39, "nearest_and_most_shifted_atoms": {"columns": "atom, x, y and z (Å from the defect's middle), Bader charge (e), and initial-state shift (eV; Hf 4f and O 1s) from its own site in the perfect crystal, or for one of the defect's own atoms from its reference", "rows": ["Cu1 0.000 0.000 0.000 +0.78 –", "O2 -0.749 1.803 0.116 -1.25 -0.88", "O3 -1.470 -0.954 -0.899 -1.25 -0.91", "O4 1.098 -1.362 0.925 -1.32 -0.74", "O5 1.702 1.357 1.191 -1.33 -1.18", "O6 -0.349 0.827 -2.701 -1.24 -1.26", "O7 1.594 -1.500 -1.839 -1.30 -1.09", "Hf8 -0.030 2.299 1.973 +2.63 -0.73", "O9 2.149 1.408 -1.705 -1.31 -1.32", "O10 -1.791 -1.791 1.775 -1.31 -0.50", "O11 -1.238 0.828 2.755 -1.31 -0.51", "Hf12 2.167 -0.236 2.444 +2.64 -0.63", "Hf13 -1.977 -0.247 -2.722 +2.63 -0.90", "Hf14 -0.026 -2.828 2.021 +2.65 -0.53", "Hf15 -2.525 -2.419 -0.158 +2.61 -0.79", "Hf16 2.580 -2.370 -0.164 +2.65 -0.64", "Hf17 0.839 2.292 -3.170 +2.62 -0.88"]}, "primitive_cell_Å": ["5.1136 0.0000 -0.0068", "0.0000 5.1816 0.0000", "-0.8647 0.0000 5.2237"], "supercell_matrix": [[-1, 2, -1], [1, 2, 1], [2, -1, -1]], "nearest_image_Å": 12.4}, "run_times": ["r²SCAN relaxation in VASP, with core levels and a triplet's single point (144 atoms): 3,014 s on 16 vCPUs (Intel Xeon).", "r²SCAN relaxation of the perfect cell in VASP, with core levels (144 atoms): 401 s on 16 vCPUs (AMD EPYC).", "r²SCAN single point in VASP, and its Bader charges in critic2, 2 runs (144 atoms): 417 to 543 s each on 16 vCPUs (AMD EPYC).", "r²SCAN single points without a core hole and with each, in VASP, from a semilocal warm-up, 3 runs (144 atoms): 450 to 1,659 s each on 16 vCPUs (AMD EPYC).", "HSE06 single point without a core hole, in VASP, from a semilocal warm-up, 2 runs (144 atoms): 1,545 to 1,944 s each on 16 vCPUs (AMD EPYC).", "HSE06 single point with a core hole, in VASP, from a semilocal warm-up, 6 runs (144 atoms): 1,078 to 12,181 s each on 16 vCPUs (AMD EPYC, Intel Xeon).", "PBEsol single points without a core hole and with each, in VASP, from a semilocal warm-up, 3 runs (144 atoms): 258 to 991 s each on 16 vCPUs (AMD EPYC, Intel Xeon).", "PBEsol single point without a core hole, in VASP, from a semilocal warm-up (144 atoms): 178 s on 16 vCPUs (AMD EPYC)."]}